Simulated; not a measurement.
{"formula": "AgTaF6", "space_group": "R-3", "property": "band gap", "method": {"name": "HSE06, without phonons or spin–orbit coupling, but for the values that name the coupling", "program": "dft"}, "notes": ["The change that spin–orbit coupling makes to the gap is from HSE06 made self-consistent with it.", "Coordinates of k are in the reciprocal axes of the conventional cell."], "structure": {"cell": {"a": 5.273, "c": 16.139}, "sites": [["Ag", "3a", 0, 0, 0], ["Ta", "3b", 0, 0, 0.5], ["F", "18f", 0.0003, 0.2944, 0.5689]], "relaxed_in": "r²SCAN", "starting_structure": "a calculated one from the Alexandria database"}, "values": {"band_gap_eV": 5.42, "gap_type": "indirect", "valence_top_at": "zone-boundary point k = (0.5, 0, 0.5)", "conduction_bottom_at": "zone-boundary point k = (0, 0.5, 1)", "least_direct_gap_eV": 5.57, "least_direct_gap_at": "zone-boundary point k = (0.5, 0, 0.5)", "band_gap_with_spin_orbit_eV": 5.26, "least_direct_gap_with_spin_orbit_eV": 5.36}, "ground_state": {"method": "r²SCAN", "program": "dft", "energy_above_hull_meV_per_atom": 6, "band_gap_eV": 3.87, "band_gap_with_spin_orbit_eV": 3.7, "magnetic_order": "none"}, "notes_on_the_results": {"notes": ["The remaining notes are on the crystal's structure and ground state.", "The crystal lies 6 meV per atom above another structure of this formula, a measured one (COD 1509333) in space group P4_2/mcm."], "on_the_method": {"known_error": "In our tests on ten ionic halides to which it gave 4 to 6 eV, HSE06 was 1.1 to 2.6 eV narrower than the measured band gap."}}, "run_times": {"this_property": ["HSE06 single point with band energies, 2 runs (8 atoms): 7 s (25 k-points, bands at 3 k-points) and 11 s (50 k-points, bands at 4 k-points) on 16 vCPUs (AMD EPYC).", "HSE06+SOC single point with band energies (8 atoms, 25 k-points, bands at 3 k-points): 31 s on 16 vCPUs (AMD EPYC).", "Together these used 13 vCPU-minutes."]}}